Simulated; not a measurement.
{"material": "amorphous Zr₀.₈Al₀.₂O₁.₉ on 4H-SiC", "family": "amorphous insulators on GaN and silicon carbide", "design": {"channel": "4H-SiC", "host": "Zr", "guest": "Al", "share": 0.2, "nitrogen": 0}, "what": "one periodic stack of amorphous Zr₀.₈Al₀.₂O₁.₉ and 4H-SiC(0001), with two interfaces", "formula": "Al6Zr24C120H24O69Si120", "method": "Quenched from the melt with the learned potential PET-MAD, and partly relaxed in r²SCAN with the channel's inner planes held. The barriers use this stack's line-up, HSE06 edges for the channel, and dielectric-dependent PBE0 edges for the vibrating glass. The channel is two mirrored halves, whose backs are capped with hydrogen and face each other across a gap.", "check_against_measurements": {"summary": "Barriers for holes were compared with 18 photoemission values from three groups, mostly of simple oxides on GaN. A change of insulator within one group's values was 0.63 eV off, against 1.03 eV for predicting no change, but among the metal oxides alone it was hardly better than predicting no change. Barriers for electrons failed the same check (1.6 eV off, no better than no change), and oxynitrides, the interface's own dipole and the other properties are unchecked.", "properties": {"barrier for holes": {"bar": "missed, with an error in a change of 0.63 eV, where 0.5 was allowed and predicting no change gives 1.03", "least_change_taken_as_resolved": "0.65 eV"}}, "failed": {"barrier for electrons": "an error in a change of 1.63 eV, against a bar of 0.50 and 1.60 for predicting no change"}}, "known_limit": "Against 12 measured cases on GaN and SiC, ten of this method's conduction edges were within about 0.8 eV, as often high as low. MgO's was about 3 eV too low, and that of an oxide of Al and Ti 1.5 eV too high. So a change in the barrier for electrons between insulators was no better than predicting none.", "caveats": ["By our own rule, a cell is partly crystallised if its cations' strongest Bragg peak is over half a perfect crystal's. Glassy ones have 0.15 to 0.4 of it, and some lie between.", "The hybrid's gaps of these glasses can miss those of real films by about 2 eV either way. Silica's is 9.9 eV against a measured 8.9 (Afanas'ev and Stesmans, 2000), and MgO's barriers on GaN are 2.3 eV for holes and 0.1 for electrons, against a measured 1.2 and 2.8 (Supardan and colleagues, 2019)."], "quench_ps": 13.8, "partly_crystallised": false, "strongest_bragg_peak_of_the_cations": 0.407, "barriers_ev": {"electrons": 0.911, "holes": 1.748}, "r2scan_gap_at_one_k_point_ev": 2.987, "largest_force_left_ev_angstrom": 0.057, "structure_from_learned_potential": {"lattice_angstrom": [[9.228, 5.328, 0.0], [-9.228, 5.328, 0.0], [0.0, 0.0, 43.354]], "sites_fractional": [["Si", 0.9991, 0.5019, 0.6321], ["Si", 0.1687, 0.8386, 0.6335], ["Si", 0.0009, 0.004, 0.6306], ["Si", 0.1694, 0.3351, 0.6308], ["Si", 0.329, 0.6653, 0.635], ["Si", 0.3345, 0.1698, 0.6326], ["Si", 0.5025, 0.5062, 0.6305], ["Si", 0.6677, 0.8376, 0.6315], ["Si", 0.5015, 0.0036, 0.6328], ["Si", 0.6661, 0.335, 0.6315], ["Si", 0.8339, 0.6702, 0.6321], ["Si", 0.8368, 0.1716, 0.632], ["C", 0.1671, 0.67, 0.6188], ["C", 0.3357, 0.0036, 0.6182], ["C", 0.1691, 0.168, 0.6169], ["C", 0.334, 0.5045, 0.6178], ["C", 0.4969, 0.8334, 0.6193], ["C", 0.5, 0.3358, 0.6174], ["C", 0.6694, 0.6721, 0.617], ["C", 0.8336, 0.0034, 0.6169], ["C", 0.6678, 0.1684, 0.6179], ["C", 0.8323, 0.5023, 0.6178], ["C", 0.0014, 0.836, 0.618], ["C", 0.002, 0.3368, 0.6171], ["Si", 0.1672, 0.6674, 0.5748], ["Si", 0.3337, 0.0006, 0.5744], ["Si", 0.1673, 0.1667, 0.5737], ["Si", 0.3331, 0.5013, 0.5741], ["Si", 0.4987, 0.8329, 0.5747], ["Si", 0.4997, 0.3333, 0.574], ["Si", 0.6675, 0.6678, 0.5738], ["Si", 0.8332, 0.0006, 0.5738], ["Si", 0.6668, 0.1667, 0.5741], ["Si", 0.8331, 0.5004, 0.5741], ["Si", 0.0004, 0.8335, 0.5742], ["Si", 0.0001, 0.3339, 0.5739], ["C", 0.1667, 0.5, 0.5596], ["C", 0.3333, 0.8333, 0.5596], ["C", 0.1667, 1.0, 0.5596], ["C", 0.3333, 0.3333, 0.5596], ["C", 0.5, 0.6667, 0.5596], ["C", 0.5, 0.1667, 0.5596], ["C", 0.6667, 0.5, 0.5596], ["C", 0.8333, 0.8333, 0.5596], ["C", 0.6667, 1.0, 0.5596], ["C", 0.8333, 0.3333, 0.5596], ["C", 0.0, 0.6667, 0.5596], ["C", 0.0, 0.1667, 0.5596], ["Si", 0.1667, 0.5, 0.516], ["Si", 0.3333, 0.8333, 0.516], ["Si", 0.1667, 1.0, 0.516], ["Si", 0.3333, 0.3333, 0.516], ["Si", 0.5, 0.6667, 0.516], ["Si", 0.5, 0.1667, 0.516], ["Si", 0.6667, 0.5, 0.516], ["Si", 0.8333, 0.8333, 0.516], ["Si", 0.6667, 1.0, 0.516], ["Si", 0.8333, 0.3333, 0.516], ["Si", 0.0, 0.6667, 0.516], ["Si", 0.0, 0.1667, 0.516], ["C", 0.1667, 0.6667, 0.5014], ["C", 0.3333, 0.0, 0.5014], ["C", 0.1667, 0.1667, 0.5014], ["C", 0.3333, 0.5, 0.5014], ["C", 0.5, 0.8333, 0.5014], ["C", 0.5, 0.3333, 0.5014], ["C", 0.6667, 0.6667, 0.5014], ["C", 0.8333, 0.0, 0.5014], ["C", 0.6667, 0.1667, 0.5014], ["C", 0.8333, 0.5, 0.5014], ["C", 0.0, 0.8333, 0.5014], ["C", 0.0, 0.3333, 0.5014], ["Si", 0.1667, 0.6667, 0.4579], ["Si", 0.3333, 0.0, 0.4579], ["Si", 0.1667, 0.1667, 0.4579], ["Si", 0.3333, 0.5, 0.4579], ["Si", 0.5, 0.8333, 0.4579], ["Si", 0.5, 0.3333, 0.4579], ["Si", 0.6667, 0.6667, 0.4579], ["Si", 0.8333, 0.0, 0.4579], ["Si", 0.6667, 0.1667, 0.4579], ["Si", 0.8333, 0.5, 0.4579], ["Si", 0.0, 0.8333, 0.4579], ["Si", 0.0, 0.3333, 0.4579], ["C", 1.0, 0.5, 0.4435], ["C", 0.1667, 0.8333, 0.4435], ["C", 0.0, 0.0, 0.4435], ["C", 0.1667, 0.3333, 0.4435], ["C", 0.3333, 0.6667, 0.4435], ["C", 0.3333, 0.1667, 0.4435], ["C", 0.5, 0.5, 0.4435], ["C", 0.6667, 0.8333, 0.4435], ["C", 0.5, 1.0, 0.4435], ["C", 0.6667, 0.3333, 0.4435], ["C", 0.8333, 0.6667, 0.4435], ["C", 0.8333, 0.1667, 0.4435], ["Si", 1.0, 0.5, 0.3998], ["Si", 0.1667, 0.8333, 0.3998], ["Si", 0.0, 0.0, 0.3998], ["Si", 0.1667, 0.3333, 0.3998], ["Si", 0.3333, 0.6667, 0.3998], ["Si", 0.3333, 0.1667, 0.3998], ["Si", 0.5, 0.5, 0.3998], ["Si", 0.6667, 0.8333, 0.3998], ["Si", 0.5, 1.0, 0.3998], ["Si", 0.6667, 0.3333, 0.3998], ["Si", 0.8333, 0.6667, 0.3998], ["Si", 0.8333, 0.1667, 0.3998], ["C", 0.1667, 0.6667, 0.3853], ["C", 0.3333, 0.0, 0.3853], ["C", 0.1667, 0.1667, 0.3853], ["C", 0.3333, 0.5, 0.3853], ["C", 0.5, 0.8333, 0.3853], ["C", 0.5, 0.3333, 0.3853], ["C", 0.6667, 0.6667, 0.3853], ["C", 0.8333, 0.0, 0.3853], ["C", 0.6667, 0.1667, 0.3853], ["C", 0.8333, 0.5, 0.3853], ["C", 0.0, 0.8333, 0.3853], ["C", 0.0, 0.3333, 0.3853], ["H", 0.1667, 0.6667, 0.3606], ["H", 0.3333, 0.0, 0.3606], ["H", 0.1667, 0.1667, 0.3606], ["H", 0.3333, 0.5, 0.3606], ["H", 0.5, 0.8333, 0.3606], ["H", 0.5, 0.3333, 0.3606], ["H", 0.6667, 0.6667, 0.3606], ["H", 0.8333, 0.0, 0.3606], ["H", 0.6667, 0.1667, 0.3606], ["H", 0.8333, 0.5, 0.3606], ["H", 0.0, 0.8333, 0.3606], ["H", 0.0, 0.3333, 0.3606], ["Si", 0.997, 0.4974, 0.9976], ["Si", 0.1643, 0.8325, 0.9994], ["Si", 0.998, 0.0, 0.001], ["Si", 0.1606, 0.3275, 0.0013], ["Si", 0.3266, 0.66, 0.9987], ["Si", 0.3309, 0.168, 0.0008], ["Si", 0.4976, 0.5019, 0.0012], ["Si", 0.6606, 0.8339, 0.0006], ["Si", 0.497, 0.9989, 0.9986], ["Si", 0.6651, 0.334, 0.9981], ["Si", 0.8284, 0.6697, 0.999], ["Si", 0.8287, 0.1658, 0.001], ["C", 0.1622, 0.664, 0.0132], ["C", 0.332, 0.0002, 0.0137], ["C", 0.1647, 0.1648, 0.0156], ["C", 0.3284, 0.4966, 0.0148], ["C", 0.4932, 0.8309, 0.0137], ["C", 0.4995, 0.3343, 0.014], ["C", 0.6635, 0.6691, 0.0149], ["C", 0.8294, 0.999, 0.0147], ["C", 0.662, 0.1662, 0.0141], ["C", 0.8319, 0.5015, 0.0124], ["C", 0.9977, 0.8324, 0.014], ["C", 0.9956, 0.3326, 0.0145], ["Si", 0.1655, 0.6658, 0.0574], ["Si", 0.3335, 0.0, 0.0578], ["Si", 0.1666, 0.1664, 0.0587], ["Si", 0.3325, 0.4996, 0.0582], ["Si", 0.4985, 0.8329, 0.0577], ["Si", 0.5003, 0.3334, 0.0579], ["Si", 0.6663, 0.6674, 0.0582], ["Si", 0.8325, 0.9997, 0.0583], ["Si", 0.6655, 0.1666, 0.0578], ["Si", 0.8334, 0.5003, 0.0571], ["Si", 0.9996, 0.8328, 0.0578], ["Si", 0.9992, 0.3337, 0.0581], ["C", 0.1667, 0.5, 0.0725], ["C", 0.3333, 0.8333, 0.0725], ["C", 0.1667, 1.0, 0.0725], ["C", 0.3333, 0.3333, 0.0725], ["C", 0.5, 0.6667, 0.0725], ["C", 0.5, 0.1667, 0.0725], ["C", 0.6667, 0.5, 0.0725], ["C", 0.8333, 0.8333, 0.0725], ["C", 0.6667, 1.0, 0.0725], ["C", 0.8333, 0.3333, 0.0725], ["C", 0.0, 0.6667, 0.0725], ["C", 0.0, 0.1667, 0.0725], ["Si", 0.1667, 0.5, 0.1162], ["Si", 0.3333, 0.8333, 0.1162], ["Si", 0.1667, 1.0, 0.1162], ["Si", 0.3333, 0.3333, 0.1162], ["Si", 0.5, 0.6667, 0.1162], ["Si", 0.5, 0.1667, 0.1162], ["Si", 0.6667, 0.5, 0.1162], ["Si", 0.8333, 0.8333, 0.1162], ["Si", 0.6667, 1.0, 0.1162], ["Si", 0.8333, 0.3333, 0.1162], ["Si", 0.0, 0.6667, 0.1162], ["Si", 0.0, 0.1667, 0.1162], ["C", 0.1667, 0.6667, 0.1307], ["C", 0.3333, 0.0, 0.1307], ["C", 0.1667, 0.1667, 0.1307], ["C", 0.3333, 0.5, 0.1307], ["C", 0.5, 0.8333, 0.1307], ["C", 0.5, 0.3333, 0.1307], ["C", 0.6667, 0.6667, 0.1307], ["C", 0.8333, 0.0, 0.1307], ["C", 0.6667, 0.1667, 0.1307], ["C", 0.8333, 0.5, 0.1307], ["C", 0.0, 0.8333, 0.1307], ["C", 0.0, 0.3333, 0.1307], ["Si", 0.1667, 0.6667, 0.1742], ["Si", 0.3333, 0.0, 0.1742], ["Si", 0.1667, 0.1667, 0.1742], ["Si", 0.3333, 0.5, 0.1742], ["Si", 0.5, 0.8333, 0.1742], ["Si", 0.5, 0.3333, 0.1742], ["Si", 0.6667, 0.6667, 0.1742], ["Si", 0.8333, 0.0, 0.1742], ["Si", 0.6667, 0.1667, 0.1742], ["Si", 0.8333, 0.5, 0.1742], ["Si", 0.0, 0.8333, 0.1742], ["Si", 0.0, 0.3333, 0.1742], ["C", 1.0, 0.5, 0.1886], ["C", 0.1667, 0.8333, 0.1886], ["C", 0.0, 0.0, 0.1886], ["C", 0.1667, 0.3333, 0.1886], ["C", 0.3333, 0.6667, 0.1886], ["C", 0.3333, 0.1667, 0.1886], ["C", 0.5, 0.5, 0.1886], ["C", 0.6667, 0.8333, 0.1886], ["C", 0.5, 1.0, 0.1886], ["C", 0.6667, 0.3333, 0.1886], ["C", 0.8333, 0.6667, 0.1886], ["C", 0.8333, 0.1667, 0.1886], ["Si", 1.0, 0.5, 0.2323], ["Si", 0.1667, 0.8333, 0.2323], ["Si", 0.0, 0.0, 0.2323], ["Si", 0.1667, 0.3333, 0.2323], ["Si", 0.3333, 0.6667, 0.2323], ["Si", 0.3333, 0.1667, 0.2323], ["Si", 0.5, 0.5, 0.2323], ["Si", 0.6667, 0.8333, 0.2323], ["Si", 0.5, 1.0, 0.2323], ["Si", 0.6667, 0.3333, 0.2323], ["Si", 0.8333, 0.6667, 0.2323], ["Si", 0.8333, 0.1667, 0.2323], ["C", 0.1667, 0.6667, 0.2469], ["C", 0.3333, 0.0, 0.2469], ["C", 0.1667, 0.1667, 0.2469], ["C", 0.3333, 0.5, 0.2469], ["C", 0.5, 0.8333, 0.2469], ["C", 0.5, 0.3333, 0.2469], ["C", 0.6667, 0.6667, 0.2469], ["C", 0.8333, 0.0, 0.2469], ["C", 0.6667, 0.1667, 0.2469], ["C", 0.8333, 0.5, 0.2469], ["C", 0.0, 0.8333, 0.2469], ["C", 0.0, 0.3333, 0.2469], ["H", 0.1667, 0.6667, 0.2715], ["H", 0.3333, 0.0, 0.2715], ["H", 0.1667, 0.1667, 0.2715], ["H", 0.3333, 0.5, 0.2715], ["H", 0.5, 0.8333, 0.2715], ["H", 0.5, 0.3333, 0.2715], ["H", 0.6667, 0.6667, 0.2715], ["H", 0.8333, 0.0, 0.2715], ["H", 0.6667, 0.1667, 0.2715], ["H", 0.8333, 0.5, 0.2715], ["H", 0.0, 0.8333, 0.2715], ["H", 0.0, 0.3333, 0.2715], ["O", 0.4596, 0.6508, 0.7902], ["O", 0.5014, 0.5095, 0.9636], ["O", 0.8632, 0.7393, 0.8995], ["O", 0.3533, 0.6416, 0.733], ["O", 0.5534, 0.4276, 0.7839], ["O", 0.503, 0.1873, 0.7198], ["O", 0.3108, 0.6349, 0.9615], ["O", 0.7797, 0.7208, 0.7757], ["O", 0.524, 0.1798, 0.797], ["Zr", 0.0389, 0.8421, 0.7656], ["O", 0.9955, 0.5053, 0.6694], ["O", 0.8221, 0.9814, 0.9176], ["O", 0.6827, 0.116, 0.9076], ["O", 0.1674, 0.3241, 0.6679], ["Zr", 0.6805, 0.0953, 0.8055], ["Zr", 0.817, 0.3313, 0.9279], ["Zr", 0.7123, 0.5384, 0.8702], ["O", 0.9959, 0.4793, 0.9589], ["O", 0.146, 0.3101, 0.9639], ["O", 0.1669, 0.7751, 0.7804], ["O", 0.1782, 0.8447, 0.9618], ["O", 0.9874, 0.2961, 0.9138], ["O", 0.6531, 0.8454, 0.9617], ["O", 0.8076, 0.4481, 0.8951], ["O", 0.8145, 0.1586, 0.963], ["Zr", 0.5112, 0.8303, 0.7048], ["O", 0.1396, 0.0151, 0.9096], ["O", 0.1776, 0.9989, 0.7381], ["Zr", 0.8696, 0.1987, 0.7411], ["O", 0.1134, 0.7782, 0.8574], ["O", 0.3719, 0.8812, 0.7274], ["O", 0.5117, 0.013, 0.6716], ["O", 0.8276, 0.7129, 0.842], ["O", 0.5311, 0.9304, 0.7803], ["Al", 0.1837, 0.5347, 0.7083], ["O", 0.5919, 0.5384, 0.9069], ["O", 0.3252, 0.1206, 0.8459], ["O", 0.837, 0.6777, 0.6702], ["Zr", 0.4828, 0.123, 0.8687], ["Zr", 0.3004, 0.9971, 0.705], ["O", 0.5981, 0.3341, 0.8519], ["Zr", 0.6204, 0.3035, 0.76], ["O", 0.966, 0.0369, 0.8618], ["O", 0.7814, 0.276, 0.7763], ["O", 0.6755, 0.4875, 0.7265], ["O", 0.7909, 0.3275, 0.7197], ["Al", 0.2523, 0.7521, 0.8701], ["O", 0.2104, 0.6117, 0.8958], ["O", 0.001, 0.0108, 0.9638], ["O", 0.9292, 0.7539, 0.7246], ["Zr", 0.0207, 0.8785, 0.8721], ["O", 0.3425, 0.1739, 0.6711], ["O", 0.9949, 0.0167, 0.6684], ["O", 0.512, 0.5178, 0.8441], ["O", 0.3426, 0.7316, 0.838], ["Zr", 0.3466, 0.7623, 0.7717], ["O", 0.6138, 0.7999, 0.8812], ["Zr", 0.0487, 0.1435, 0.9286], ["O", 0.67, 0.8424, 0.6695], ["O", 0.709, 0.8858, 0.8236], ["Zr", 0.1773, 0.487, 0.93], ["O", 0.3242, 0.6611, 0.674], ["O", 0.0022, 0.9451, 0.8036], ["O", 0.0612, 0.3379, 0.7178], ["O", 0.8823, 0.1115, 0.7816], ["Zr", 0.512, 0.7076, 0.8392], ["Al", 0.8153, 0.8094, 0.8106], ["O", 0.6609, 0.326, 0.6696], ["Zr", 0.7203, 0.7383, 0.9287], ["O", 0.6453, 0.7654, 0.7248], ["Al", 0.0155, 0.1903, 0.6882], ["Zr", 0.49, 0.3689, 0.6988], ["Zr", 0.3067, 0.9958, 0.9321], ["Zr", 0.89, 0.5488, 0.7046], ["O", 0.859, 0.1802, 0.8378], ["O", 0.8126, 0.6856, 0.9619], ["O", 0.5047, 0.9982, 0.9597], ["Zr", 0.556, 0.5921, 0.7573], ["O", 0.6725, 0.336, 0.9601], ["O", 0.8463, 0.1791, 0.67], ["O", 0.3498, 0.9195, 0.8932], ["O", 0.2214, 0.2811, 0.814], ["O", 0.9272, 0.0555, 0.719], ["Al", 0.6757, 0.0103, 0.9418], ["Zr", 0.4266, 0.3134, 0.8218], ["O", 0.4584, 0.1979, 0.9104], ["O", 0.2598, 0.344, 0.913], ["Zr", 0.8388, 0.8514, 0.7008], ["O", 0.6711, 0.0488, 0.7195], ["O", 0.1803, 0.8587, 0.6709], ["Zr", 0.0151, 0.1408, 0.8186], ["O", 0.0731, 0.5991, 0.7245], ["O", 0.5087, 0.5115, 0.6676], ["Al", 0.6589, 0.1801, 0.6945], ["O", 0.5861, 0.0289, 0.8483], ["Zr", 0.7569, 0.017, 0.8727], ["O", 0.405, 0.4181, 0.7319], ["O", 0.3323, 0.1735, 0.9623], ["Zr", 0.4368, 0.3586, 0.9302]]}, "structure_after_r2scan": {"lattice_angstrom": [[9.228, 5.328, 0.0], [-9.228, 5.328, 0.0], [0.0, 0.0, 43.354]], "sites_fractional": [["Si", 0.0062, 0.5025, 0.6337], ["Si", 0.1692, 0.837, 0.633], ["Si", 0.001, 0.0031, 0.6307], ["Si", 0.1694, 0.3342, 0.6316], ["Si", 0.3362, 0.6705, 0.6326], ["Si", 0.334, 0.168, 0.6324], ["Si", 0.5023, 0.5046, 0.6311], ["Si", 0.6685, 0.8368, 0.6309], ["Si", 0.5021, 0.0028, 0.6321], ["Si", 0.6683, 0.3353, 0.6319], ["Si", 0.8342, 0.669, 0.6318], ["Si", 0.8361, 0.1703, 0.6318], ["C", 0.1688, 0.6696, 0.6185], ["C", 0.3357, 0.0025, 0.618], ["C", 0.1692, 0.1678, 0.6171], ["C", 0.3345, 0.5029, 0.6178], ["C", 0.5016, 0.8365, 0.6176], ["C", 0.5013, 0.3352, 0.6179], ["C", 0.6689, 0.67, 0.617], ["C", 0.8344, 0.0031, 0.6168], ["C", 0.6684, 0.1689, 0.6178], ["C", 0.8369, 0.5019, 0.6188], ["C", 0.0018, 0.8354, 0.618], ["C", 0.0028, 0.3363, 0.6176], ["Si", 0.1668, 0.6669, 0.5746], ["Si", 0.3336, 0.0003, 0.5743], ["Si", 0.1673, 0.1667, 0.5739], ["Si", 0.3331, 0.5005, 0.5742], ["Si", 0.5, 0.8339, 0.5741], ["Si", 0.4999, 0.3332, 0.5742], ["Si", 0.6671, 0.6673, 0.5738], ["Si", 0.8333, 0.0006, 0.5737], ["Si", 0.6669, 0.1668, 0.5741], ["Si", 0.8342, 0.5002, 0.5745], ["Si", 0.0004, 0.8336, 0.5742], ["Si", 0.0005, 0.3341, 0.5742], ["C", 0.1667, 0.5, 0.5596], ["C", 0.3333, 0.8333, 0.5596], ["C", 0.1667, 1.0, 0.5596], ["C", 0.3333, 0.3333, 0.5596], ["C", 0.5, 0.6667, 0.5596], ["C", 0.5, 0.1667, 0.5596], ["C", 0.6667, 0.5, 0.5596], ["C", 0.8333, 0.8333, 0.5596], ["C", 0.6667, 1.0, 0.5596], ["C", 0.8333, 0.3333, 0.5596], ["C", 0.0, 0.6667, 0.5596], ["C", 0.0, 0.1667, 0.5596], ["Si", 0.1667, 0.5, 0.516], ["Si", 0.3333, 0.8333, 0.516], ["Si", 0.1667, 1.0, 0.516], ["Si", 0.3333, 0.3333, 0.516], ["Si", 0.5, 0.6667, 0.516], ["Si", 0.5, 0.1667, 0.516], ["Si", 0.6667, 0.5, 0.516], ["Si", 0.8333, 0.8333, 0.516], ["Si", 0.6667, 1.0, 0.516], ["Si", 0.8333, 0.3333, 0.516], ["Si", 0.0, 0.6667, 0.516], ["Si", 0.0, 0.1667, 0.516], ["C", 0.1667, 0.6667, 0.5014], ["C", 0.3333, 0.0, 0.5014], ["C", 0.1667, 0.1667, 0.5014], ["C", 0.3333, 0.5, 0.5014], ["C", 0.5, 0.8333, 0.5014], ["C", 0.5, 0.3333, 0.5014], ["C", 0.6667, 0.6667, 0.5014], ["C", 0.8333, 0.0, 0.5014], ["C", 0.6667, 0.1667, 0.5014], ["C", 0.8333, 0.5, 0.5014], ["C", 0.0, 0.8333, 0.5014], ["C", 0.0, 0.3333, 0.5014], ["Si", 0.1667, 0.6667, 0.4579], ["Si", 0.3333, 0.0, 0.4579], ["Si", 0.1667, 0.1667, 0.4579], ["Si", 0.3333, 0.5, 0.4579], ["Si", 0.5, 0.8333, 0.4579], ["Si", 0.5, 0.3333, 0.4579], ["Si", 0.6667, 0.6667, 0.4579], ["Si", 0.8333, 0.0, 0.4579], ["Si", 0.6667, 0.1667, 0.4579], ["Si", 0.8333, 0.5, 0.4579], ["Si", 0.0, 0.8333, 0.4579], ["Si", 0.0, 0.3333, 0.4579], ["C", 1.0, 0.5, 0.4435], ["C", 0.1667, 0.8333, 0.4435], ["C", 0.0, 0.0, 0.4435], ["C", 0.1667, 0.3333, 0.4435], ["C", 0.3333, 0.6667, 0.4435], ["C", 0.3333, 0.1667, 0.4435], ["C", 0.5, 0.5, 0.4435], ["C", 0.6667, 0.8333, 0.4435], ["C", 0.5, 1.0, 0.4435], ["C", 0.6667, 0.3333, 0.4435], ["C", 0.8333, 0.6667, 0.4435], ["C", 0.8333, 0.1667, 0.4435], ["Si", 1.0, 0.5, 0.3998], ["Si", 0.1667, 0.8333, 0.3998], ["Si", 0.0, 0.0, 0.3998], ["Si", 0.1667, 0.3333, 0.3998], ["Si", 0.3333, 0.6667, 0.3998], ["Si", 0.3333, 0.1667, 0.3998], ["Si", 0.5, 0.5, 0.3998], ["Si", 0.6667, 0.8333, 0.3998], ["Si", 0.5, 1.0, 0.3998], ["Si", 0.6667, 0.3333, 0.3998], ["Si", 0.8333, 0.6667, 0.3998], ["Si", 0.8333, 0.1667, 0.3998], ["C", 0.1667, 0.6667, 0.3853], ["C", 0.3333, 0.0, 0.3853], ["C", 0.1667, 0.1667, 0.3853], ["C", 0.3333, 0.5, 0.3853], ["C", 0.5, 0.8333, 0.3853], ["C", 0.5, 0.3333, 0.3853], ["C", 0.6667, 0.6667, 0.3853], ["C", 0.8333, 0.0, 0.3853], ["C", 0.6667, 0.1667, 0.3853], ["C", 0.8333, 0.5, 0.3853], ["C", 0.0, 0.8333, 0.3853], ["C", 0.0, 0.3333, 0.3853], ["H", 0.1667, 0.6667, 0.3606], ["H", 0.3333, 0.0, 0.3606], ["H", 0.1667, 0.1667, 0.3606], ["H", 0.3333, 0.5, 0.3606], ["H", 0.5, 0.8333, 0.3606], ["H", 0.5, 0.3333, 0.3606], ["H", 0.6667, 0.6667, 0.3606], ["H", 0.8333, 0.0, 0.3606], ["H", 0.6667, 0.1667, 0.3606], ["H", 0.8333, 0.5, 0.3606], ["H", 0.0, 0.8333, 0.3606], ["H", 0.0, 0.3333, 0.3606], ["Si", 0.998, 0.4949, 0.998], ["Si", 0.1651, 0.8303, 0.9997], ["Si", 0.999, 0.9977, 0.0016], ["Si", 0.1615, 0.3247, 0.002], ["Si", 0.3276, 0.6581, 0.9992], ["Si", 0.3315, 0.165, 0.0009], ["Si", 0.4978, 0.4989, 0.0012], ["Si", 0.6618, 0.8303, 0.0004], ["Si", 0.4986, 0.9965, 0.9992], ["Si", 0.6662, 0.3317, 0.9985], ["Si", 0.8295, 0.6672, 0.9993], ["Si", 0.8292, 0.1627, 0.0015], ["C", 0.1629, 0.6622, 0.0134], ["C", 0.333, 0.9981, 0.014], ["C", 0.1657, 0.1624, 0.016], ["C", 0.3294, 0.4947, 0.015], ["C", 0.4949, 0.8287, 0.0138], ["C", 0.5001, 0.3319, 0.0141], ["C", 0.6639, 0.6661, 0.0148], ["C", 0.83, 0.9963, 0.0149], ["C", 0.6631, 0.1644, 0.0144], ["C", 0.8328, 0.4995, 0.0126], ["C", 0.9985, 0.8301, 0.0143], ["C", 0.9963, 0.3301, 0.0148], ["Si", 0.1655, 0.6654, 0.0574], ["Si", 0.3337, 0.9997, 0.0578], ["Si", 0.1668, 0.166, 0.0588], ["Si", 0.3326, 0.4992, 0.0582], ["Si", 0.4988, 0.8323, 0.0577], ["Si", 0.5003, 0.3329, 0.0579], ["Si", 0.6663, 0.6669, 0.0582], ["Si", 0.8325, 0.9991, 0.0583], ["Si", 0.6655, 0.1663, 0.0579], ["Si", 0.8336, 0.5, 0.0571], ["Si", 0.9997, 0.8324, 0.0579], ["Si", 0.9991, 0.3331, 0.0582], ["C", 0.1667, 0.5, 0.0725], ["C", 0.3333, 0.8333, 0.0725], ["C", 0.1667, 1.0, 0.0725], ["C", 0.3333, 0.3333, 0.0725], ["C", 0.5, 0.6667, 0.0725], ["C", 0.5, 0.1667, 0.0725], ["C", 0.6667, 0.5, 0.0725], ["C", 0.8333, 0.8333, 0.0725], ["C", 0.6667, 1.0, 0.0725], ["C", 0.8333, 0.3333, 0.0725], ["C", 0.0, 0.6667, 0.0725], ["C", 0.0, 0.1667, 0.0725], ["Si", 0.1667, 0.5, 0.1162], ["Si", 0.3333, 0.8333, 0.1162], ["Si", 0.1667, 1.0, 0.1162], ["Si", 0.3333, 0.3333, 0.1162], ["Si", 0.5, 0.6667, 0.1162], ["Si", 0.5, 0.1667, 0.1162], ["Si", 0.6667, 0.5, 0.1162], ["Si", 0.8333, 0.8333, 0.1162], ["Si", 0.6667, 1.0, 0.1162], ["Si", 0.8333, 0.3333, 0.1162], ["Si", 0.0, 0.6667, 0.1162], ["Si", 0.0, 0.1667, 0.1162], ["C", 0.1667, 0.6667, 0.1307], ["C", 0.3333, 0.0, 0.1307], ["C", 0.1667, 0.1667, 0.1307], ["C", 0.3333, 0.5, 0.1307], ["C", 0.5, 0.8333, 0.1307], ["C", 0.5, 0.3333, 0.1307], ["C", 0.6667, 0.6667, 0.1307], ["C", 0.8333, 0.0, 0.1307], ["C", 0.6667, 0.1667, 0.1307], ["C", 0.8333, 0.5, 0.1307], ["C", 0.0, 0.8333, 0.1307], ["C", 0.0, 0.3333, 0.1307], ["Si", 0.1667, 0.6667, 0.1742], ["Si", 0.3333, 0.0, 0.1742], ["Si", 0.1667, 0.1667, 0.1742], ["Si", 0.3333, 0.5, 0.1742], ["Si", 0.5, 0.8333, 0.1742], ["Si", 0.5, 0.3333, 0.1742], ["Si", 0.6667, 0.6667, 0.1742], ["Si", 0.8333, 0.0, 0.1742], ["Si", 0.6667, 0.1667, 0.1742], ["Si", 0.8333, 0.5, 0.1742], ["Si", 0.0, 0.8333, 0.1742], ["Si", 0.0, 0.3333, 0.1742], ["C", 1.0, 0.5, 0.1886], ["C", 0.1667, 0.8333, 0.1886], ["C", 0.0, 0.0, 0.1886], ["C", 0.1667, 0.3333, 0.1886], ["C", 0.3333, 0.6667, 0.1886], ["C", 0.3333, 0.1667, 0.1886], ["C", 0.5, 0.5, 0.1886], ["C", 0.6667, 0.8333, 0.1886], ["C", 0.5, 1.0, 0.1886], ["C", 0.6667, 0.3333, 0.1886], ["C", 0.8333, 0.6667, 0.1886], ["C", 0.8333, 0.1667, 0.1886], ["Si", 1.0, 0.5, 0.2323], ["Si", 0.1667, 0.8333, 0.2323], ["Si", 0.0, 0.0, 0.2323], ["Si", 0.1667, 0.3333, 0.2323], ["Si", 0.3333, 0.6667, 0.2323], ["Si", 0.3333, 0.1667, 0.2323], ["Si", 0.5, 0.5, 0.2323], ["Si", 0.6667, 0.8333, 0.2323], ["Si", 0.5, 1.0, 0.2323], ["Si", 0.6667, 0.3333, 0.2323], ["Si", 0.8333, 0.6667, 0.2323], ["Si", 0.8333, 0.1667, 0.2323], ["C", 0.1667, 0.6667, 0.2469], ["C", 0.3333, 0.0, 0.2469], ["C", 0.1667, 0.1667, 0.2469], ["C", 0.3333, 0.5, 0.2469], ["C", 0.5, 0.8333, 0.2469], ["C", 0.5, 0.3333, 0.2469], ["C", 0.6667, 0.6667, 0.2469], ["C", 0.8333, 0.0, 0.2469], ["C", 0.6667, 0.1667, 0.2469], ["C", 0.8333, 0.5, 0.2469], ["C", 0.0, 0.8333, 0.2469], ["C", 0.0, 0.3333, 0.2469], ["H", 0.1667, 0.6667, 0.2715], ["H", 0.3333, 0.0, 0.2715], ["H", 0.1667, 0.1667, 0.2715], ["H", 0.3333, 0.5, 0.2715], ["H", 0.5, 0.8333, 0.2715], ["H", 0.5, 0.3333, 0.2715], ["H", 0.6667, 0.6667, 0.2715], ["H", 0.8333, 0.0, 0.2715], ["H", 0.6667, 0.1667, 0.2715], ["H", 0.8333, 0.5, 0.2715], ["H", 0.0, 0.8333, 0.2715], ["H", 0.0, 0.3333, 0.2715], ["O", 0.4643, 0.6393, 0.7885], ["O", 0.5017, 0.5034, 0.9635], ["O", 0.8707, 0.7251, 0.9002], ["O", 0.3177, 0.619, 0.7294], ["O", 0.5868, 0.4342, 0.787], ["O", 0.498, 0.1791, 0.7175], ["O", 0.313, 0.633, 0.9621], ["O", 0.7949, 0.7113, 0.7754], ["O", 0.4411, 0.1622, 0.7868], ["Zr", 0.0388, 0.8191, 0.7637], ["O", 0.0154, 0.5065, 0.6721], ["O", 0.8321, 0.9746, 0.918], ["O", 0.6863, 0.1037, 0.9077], ["O", 0.1617, 0.3199, 0.6689], ["Zr", 0.6948, 0.0554, 0.8058], ["Zr", 0.8216, 0.3231, 0.9291], ["Zr", 0.714, 0.5216, 0.8685], ["O", 0.9973, 0.4737, 0.9594], ["O", 0.148, 0.3046, 0.9647], ["O", 0.1682, 0.7555, 0.7809], ["O", 0.1806, 0.8411, 0.9622], ["O", 0.9922, 0.2871, 0.9153], ["O", 0.6558, 0.839, 0.9615], ["O", 0.8029, 0.428, 0.8952], ["O", 0.8125, 0.1519, 0.9636], ["Zr", 0.4991, 0.8105, 0.7024], ["O", 0.148, 0.007, 0.9104], ["O", 0.1718, 0.9797, 0.7365], ["Zr", 0.8521, 0.1791, 0.7413], ["O", 0.1251, 0.7667, 0.8587], ["O", 0.3739, 0.8739, 0.7272], ["O", 0.5098, 0.0104, 0.6709], ["O", 0.8404, 0.6982, 0.842], ["O", 0.521, 0.915, 0.7827], ["Al", 0.1411, 0.5141, 0.7095], ["O", 0.6001, 0.5277, 0.9066], ["O", 0.3413, 0.1081, 0.8487], ["O", 0.8319, 0.6722, 0.6697], ["Zr", 0.5045, 0.1177, 0.8705], ["Zr", 0.3013, 0.9882, 0.704], ["O", 0.611, 0.3173, 0.8484], ["Zr", 0.6009, 0.2844, 0.7598], ["O", 0.9731, 0.0148, 0.8607], ["O", 0.7396, 0.2276, 0.7781], ["O", 0.669, 0.4776, 0.726], ["O", 0.7819, 0.3146, 0.7209], ["Al", 0.2645, 0.7442, 0.8721], ["O", 0.2129, 0.6033, 0.898], ["O", 0.0046, 0.0068, 0.9644], ["O", 0.9167, 0.7429, 0.7231], ["Zr", 0.0313, 0.8644, 0.8739], ["O", 0.3373, 0.1684, 0.6709], ["O", 0.9917, 0.0129, 0.6685], ["O", 0.5215, 0.5045, 0.8448], ["O", 0.3526, 0.7115, 0.8419], ["Zr", 0.3416, 0.7453, 0.7692], ["O", 0.6293, 0.7876, 0.8802], ["Zr", 0.0604, 0.1385, 0.9293], ["O", 0.6693, 0.8393, 0.669], ["O", 0.7197, 0.8683, 0.8217], ["Zr", 0.1831, 0.479, 0.9316], ["O", 0.346, 0.6819, 0.6703], ["O", 0.0137, 0.9316, 0.8021], ["O", 0.0429, 0.3224, 0.7189], ["O", 0.8891, 0.0996, 0.7814], ["Zr", 0.5185, 0.6889, 0.8379], ["Al", 0.8313, 0.7952, 0.8108], ["O", 0.6668, 0.3287, 0.6703], ["Zr", 0.7267, 0.7302, 0.9278], ["O", 0.6335, 0.7499, 0.7249], ["Al", 0.0073, 0.1824, 0.6884], ["Zr", 0.4787, 0.359, 0.6989], ["Zr", 0.3153, 0.9887, 0.9329], ["Zr", 0.8692, 0.5367, 0.7041], ["O", 0.8715, 0.1612, 0.8387], ["O", 0.8151, 0.6808, 0.9622], ["O", 0.5071, 0.9941, 0.9603], ["Zr", 0.5738, 0.5812, 0.7587], ["O", 0.6737, 0.332, 0.9604], ["O", 0.8406, 0.1752, 0.67], ["O", 0.3632, 0.9113, 0.8947], ["O", 0.2278, 0.2719, 0.8156], ["O", 0.9187, 0.0455, 0.7189], ["Al", 0.6775, 0.0025, 0.9423], ["Zr", 0.4252, 0.2871, 0.8203], ["O", 0.4697, 0.1901, 0.9114], ["O", 0.2679, 0.3356, 0.9145], ["Zr", 0.8307, 0.8445, 0.7001], ["O", 0.664, 0.0365, 0.7187], ["O", 0.1777, 0.851, 0.6705], ["Zr", 0.0258, 0.1247, 0.8182], ["O", 0.0399, 0.5831, 0.7286], ["O", 0.5051, 0.5067, 0.6685], ["Al", 0.6554, 0.1716, 0.694], ["O", 0.5984, 0.0158, 0.8484], ["Zr", 0.7684, 0.0042, 0.8736], ["O", 0.4091, 0.4042, 0.7356], ["O", 0.3345, 0.1677, 0.9625], ["Zr", 0.4487, 0.3524, 0.9307]]}, "definitions": "The barrier for holes is the channel's valence edge less the insulator's, and that for electrons is the insulator's conduction edge less the channel's. By our own rule, the glass's valence edge passes over one filled level for every 20 anions, which in oxides usually puts it 0.2 to 0.7 eV under the highest, and with nitrogen can put it further. Its conduction edge passes over up to as many empty levels that are spread over fewer than ten atoms.", "run_times": ["r²SCAN and HSE06 on the channel's crystal (8 atoms): 8 s on 16 vCPUs (Intel Xeon).", "melt, quench and vibrations of the glass with PET-MAD, 6 runs (116 atoms): 927 to 3,151 s each on 4 vCPUs (AMD EPYC, Intel Xeon).", "r²SCAN relaxation of the glass in the DFT code, 6 runs (116 atoms): 116 to 660 s each on 16 vCPUs (AMD EPYC, Intel Xeon).", "levels of the glass in the DFT code, once with HSE06 and twice with dielectric-dependent PBE0, 6 runs (116 atoms): 345 to 671 s each on 16 vCPUs (AMD EPYC, Intel Xeon).", "melt and quench of the insulator on the channel with PET-MAD, 10 runs (267 atoms): 910 to 1,683 s each on 16 vCPUs (AMD EPYC, Intel Xeon).", "r²SCAN relaxation of the stack in the DFT code, 10 runs (363 atoms): 158 to 674 s each on 16 vCPUs (AMD EPYC, Intel Xeon)."]}